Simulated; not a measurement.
{"formula": "MnSnSbO6", "space_group": "C2/c", "property": "band gap", "method": {"name": "HSE06, without phonons or spin–orbit coupling, but for the values that name the coupling", "program": "dft", "known_error": "In our tests on 44 magnetic insulators of 3d metals, HSE06 missed the measured gap, mostly an edge of absorption, by 0.7 eV on average, and was usually too wide."}, "notes": ["The least direct gap is taken within one spin.", "HSE06's band edges were sought on its k-mesh, at points where the ground state's bands lie at or near their edges, and where its own levels pointed to a narrower gap. So a place that symmetry doesn't fix is usually taken from those bands, and is only rough.", "That is with the moments along c, and is only an estimate, since a magnet's band edges may be other states in the two methods.", "Coordinates of k are in the reciprocal axes of the conventional cell.", "The remaining notes are on the crystal's structure and ground state.", "r²SCAN+U can choose the wrong magnetic order, or give one to a crystal that really has none.", "With a U, an order of the d orbitals can distort a crystal far more than it really does."], "values": {"band_gap_eV": 2.22, "gap_type": "indirect", "valence_top_at": "zone-boundary point k = (0, 1, 0)", "conduction_bottom_at": "near k = (0.38, 0, 0.28)", "least_direct_gap_eV": 2.34, "least_direct_gap_at": "zone-boundary point k = (0, 1, 0)", "band_gap_with_spin_orbit_eV": 2.22, "sizes_of_the_largest_moments_within_atomic_spheres_μB": {"Mn": 3.46}}, "structure": {"cell": {"a": 5.124, "b": 9.164, "c": 8.779, "beta": 91.16}, "sites": [["Mn", "4a", 0, 0, 0], ["Sn", "4e", 0, 0.3206, 0.25], ["Sb", "4e", 0, 0.6523, 0.25], ["O", "8f", 0.1684, 0.4939, 0.372], ["O", "8f", 0.1696, 0.191, 0.8679], ["O", "8f", 0.1745, 0.1509, 0.3766]], "relaxed_in": "r²SCAN+U (U = 1.7 eV on Mn)", "starting_structure": "a calculated one from the Alexandria database"}, "ground_state": {"method": "r²SCAN+U", "program": "dft", "energy_above_hull_meV_per_atom": 140, "band_gap_eV": 0.82, "band_gap_with_spin_orbit_eV": 0.82, "magnetic_order": "ferromagnetic"}, "notes_on_the_results": {"notes": ["Both edges belong to the majority spin.", "Spin–orbit coupling doesn't change the gap in r²SCAN+U on this structure, and so is taken not to change HSE06's.", "The remaining notes are on the crystal's structure and ground state.", "The crystal's relaxation began in space group P-31c with 18 atoms in the primitive cell, and didn't keep that symmetry."]}, "run_times": {"this_property": ["HSE06 single point with band energies (18 atoms, 32 k-points, bands at 2 k-points, spin-polarised): 32 s on 16 vCPUs (AMD EPYC)."]}}